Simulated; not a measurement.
{"formula": "Ti4Nb2C3As3", "space_group": "C2/c", "property": "plasma frequency and Fermi velocity", "method": {"name": "r²SCAN", "program": "The DFT code and BoltzTraP2 26.3.1", "known_error": "In our tests on 28 metals, its plasma frequencies missed the measured ones by 13% in the median and were mostly too high, most of all in the magnets Fe and FeSn, at 1.7 and 2.6 times the measured."}, "notes": ["BoltzTraP2 interpolated the bands from 1392 irreducible k-points. The sums over the Fermi surface are at 300 K, without spin–orbit coupling. The plasma frequency is Drude's, unscreened. All electrons are taken to have one mean free path λ, which isn't calculated. Correlations that make electrons heavier are left out."], "values": {"plasma_frequency_eV": 2.74, "rms_fermi_velocity_1e5_m_per_s": 3.17, "resistivity_times_mean_free_path_1e-16_ohm_m2": 21.6, "lowest_plasma_frequency_eV": 2.32, "highest_plasma_frequency_eV": 2.93, "resistivity_times_mean_free_path_along_best_axis_1e-16_ohm_m2": 18.4, "resistivity_times_mean_free_path_along_worst_axis_1e-16_ohm_m2": 32.3}, "structure": {"cell": {"a": 9.774, "b": 5.652, "c": 12.268, "beta": 105.39}, "sites": [["Ti", "8f", 0.1154, 0.0808, 0.0959], ["Ti", "8f", 0.2168, 0.0848, 0.4041], ["Nb", "8f", 0.0522, 0.4158, 0.9034], ["C", "4c", 0.25, 0.25, 0], ["C", "8f", 0.085, 0.2453, 0.5], ["As", "4e", 0, 0.9261, 0.25], ["As", "8f", 0.1716, 0.4116, 0.2503]], "relaxed_in": "r²SCAN", "starting_structure": "a calculated one from the Open Quantum Materials Database"}, "ground_state": {"method": "r²SCAN", "program": "dft", "energy_above_hull_meV_per_atom": 0, "magnetic_order": "none"}, "notes_on_the_results": {"notes": ["The plasma frequency is 2.32 eV at 3° from the normal to the ab plane and 2.93 across that direction, with a root mean square of 2.74. On their own k-mesh, these sums have 0.39 states per eV and atom at the Fermi level.", "The resistivity times λ is 18.4 × 10⁻¹⁶ Ω m² along b, 18.7 along a and 32.3 normal to the ab plane, with a harmonic mean of 21.6."]}, "run_times": {"this_property": ["r²SCAN single point with band energies, 8 runs (24 atoms, 144 k-points): from 16 s (bands at 72 k-points) to 1.9 min (bands at 320 k-points) on 16 vCPUs, summing to 9.1 min.", "BoltzTraP2, band interpolation and Boltzmann transport, 4 runs (24 atoms, 12 bands): from 3 s (72 irreducible k-points) to 6 s (1,392 irreducible k-points) on 4 vCPUs (AMD EPYC), summing to 15 s.", "Together these used 2.4 vCPU-hours."]}}